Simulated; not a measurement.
{"formula": "CuAl2", "space_group": "I4/mcm", "property": "electron–phonon coupling and superconductivity", "method": {"name": "Harmonic phonons and their coupling to the electrons by linear response in r²SCAN, without spin–orbit coupling, and then the isotropic Eliashberg equations, with an assumed μ* of 0.13, the conventional value (arXiv:cond-mat/9604124), which we take at the phonons' root mean square energy", "program": "dft", "known_error": "In our tests on 39 superconductors it gave 0.3 to 5.5 times the measured transition temperature, and typically 1.3 times, on 20 its λ was typically 1.5 times the value inferred from experiment, and a few metals that hardly superconduct, or don't, got transitions of up to 12 K."}, "notes": ["The mesh of phonons stands for a supercell 14 Å wide. The electrons' smearing of 0.4 eV, with which the phonons were calculated, can hide a weak charge-density wave.", "Our own script gets the gap at 0 K, which is Δ and not 2Δ, from the isotropic transition by Mitrović's fit, the coherence length from that gap, and the penetration depth from λ and the plasma energy, as means over directions for a crystal without defects.", "The remaining notes are on the crystal's structure and ground state.", "A real form can lie above another if it is made at high pressure or temperature. DFT can also misrank two forms, as r²SCAN puts rutile above anatase, and hcp Co above bcc."], "caution": "Some of these results are doubtful; see the notes after them.", "structure": {"cell": {"a": 5.997, "c": 4.805}, "sites": [["Cu", "4a", 0, 0, 0.25], ["Al", "8h", 0.1593, 0.6593, 0]], "relaxed_in": "r²SCAN", "starting_structure": "a measured one from the Crystallography Open Database"}, "values": {"electron_phonon_coupling_lambda": 0.41, "lambda_by_the_element_that_moves": {"Cu": 0.13, "Al": 0.27}, "three_lowest_branches_share_of_lambda_percent": 28, "most_strongly_coupled_share_of_the_zone_that_gives_half_of_lambda_percent": 44, "superconducting_temperature_K": 0.43, "superconducting_temperature_at_other_mu_star_K": {"0.10": 1.0, "0.16": 0.14}, "superconducting_temperature_anisotropic_K": 0.52, "superconducting_temperature_by_mcmillans_formula_K": 0.52, "superconducting_temperature_by_allen_and_dynes_formula_K": 0.53, "superconducting_gap_meV": 0.065, "london_penetration_depth_nm": 27, "coherence_length_nm": 2600, "sommerfeld_coefficient_with_phonon_enhancement_mJ_per_K2_per_mol_of_formula_units": 3.1, "states_of_both_spins_at_fermi_level_per_eV_per_atom": 0.31, "plasma_energy_eV": 8.7, "root_mean_square_fermi_speed_1e6_m_per_s": 1.16, "coupling_weighted_logarithmic_mean_phonon_energy_meV": 21, "coupling_weighted_root_mean_square_phonon_energy_meV": 26, "lambda_times_mean_square_phonon_energy_meV2": 280, "phonon_energy_below_which_half_of_lambda_lies_meV": 25, "highest_phonon_energy_meV": 41}, "measured": ["Measured: superconducting temperature 1.02 K (Al2Cu type).", "Measured: superconducting temperature 1 K."], "ground_state": {"method": "r²SCAN", "program": "dft", "energy_above_hull_meV_per_atom": 52, "magnetic_order": "none"}, "notes_on_the_results": {"notes": ["The anisotropic transition temperature is from equations that let the gap vary over the Fermi surface, and follow the density of states away from the Fermi level. At a quarter of that temperature, the middle 90% of the states at the Fermi level have gaps of 0.046 to 0.095 meV, a spread of 66% of their mean. With a transition under 1 K, that spread is unsure, and isn't among the values.", "With an eighth of the points on the mesh for the Fermi surface, λ comes out within 1%, and the transition within 0.1 K. The full mesh's density of states is within 3% of the converged one. The phonons' own mesh wasn't refined. The phonons were calculated directly at none of the wavevectors that would double the primitive cell, so an instability there could be missed.", "The remaining notes are on the crystal's structure and ground state.", "The crystal lies 52 meV per atom above another structure of this formula, one from the Materials Project in space group Fm-3m."]}, "run_times": {"this_property": ["r²SCAN single point, 2 runs (6 atoms): 3 s (96 k-points) and 6 s (11×11×11 k-mesh) on 4 vCPUs (Intel Xeon).", "r²SCAN relaxation (6 atoms, 8×8×8 k-mesh, 5 steps): 12 s on 4 vCPUs (AMD EPYC).", "r²SCAN relaxation (6 atoms, 11×11×11 k-mesh, 5 steps): 12 s on 16 vCPUs (AMD EPYC).", "r²SCAN DFPT electron–phonon coupling with its ground state, Boltzmann resistivity and Eliashberg equations (6 atoms, 6×6×6 k-mesh, 3×3×3 q-mesh, 18×18×18 fine k- and q-mesh): 25 min on 16 vCPUs (AMD EPYC).", "Together these used 6.7 vCPU-hours."]}}